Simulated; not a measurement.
{"formula": "PdBr2", "space_group": "C2/c", "property": "refractive index and optical absorption", "method": {"name": "r²SCAN+rVV10 by independent particles, moved to HSE06's gap, without excitons, local fields, phonons or spin–orbit coupling", "program": "dft", "known_error": "In our tests on 54 crystals with direct gaps over 1.2 eV, it missed the refractive index measured below the gap by 3% on average, while Abbe numbers were about a quarter too high, and absorption near the edge was often only half the measured."}, "notes": ["Local fields would lower the index and the absorption most for light polarised perpendicular to its chains.", "The onsets share the error of HSE06's gap. In our tests on nine compounds of Pd, Pt or Ir without moments, none an oxide, fluoride or chloride, HSE06 missed the measured gap by 0.3 eV on average, either way.", "Coordinates of k are in the reciprocal axes of the conventional cell.", "The remaining notes are on the crystal's structure and ground state.", "A real form can lie above another if it is made at high pressure or temperature. DFT can also misrank two forms, as r²SCAN puts rutile above anatase, and hcp Co above bcc."], "caution": "The crystal's structure or ground state is in some doubt; see the notes after the results.", "values": {"refractive_index_at_long_wavelengths": 2.4, "electronic_permittivity": 5.76, "refractive_index_at_589_nm": 2.71, "refractive_index_at_589_nm_by_polarisation": {"along b": 2.1, "along c": 2.93, "perpendicular to the bc plane": 3.0}, "birefringence_at_long_wavelengths": 0.618, "birefringence_at_589_nm": 0.899, "abbe_number": null, "onset_of_direct_absorption_at_1_per_μm_eV": 2.4, "onset_above_band_gap_eV": 0.55, "onset_of_direct_absorption_at_10_per_μm_eV": 2.62, "direct_absorption_at_589_nm_per_μm": 0, "efficiency_of_an_ideal_solar_cell_0.5_μm_thick_by_direct_absorption_percent": 10.8}, "structure": {"cell": {"a": 12.845, "b": 3.918, "c": 6.519, "beta": 101.43}, "sites": [["Pd", "4a", 0, 0, 0], ["Br", "8f", 0.1327, 0.188, 0.3019]], "relaxed_in": "r²SCAN+rVV10", "starting_structure": "a measured one from the Crystallography Open Database"}, "ground_state": {"method": "r²SCAN+rVV10", "program": "dft", "energy_above_hull_meV_per_atom": 21, "magnetic_order": "none"}, "notes_on_the_results": {"notes": ["Every transition is moved up by 1.09 eV, which makes the least direct gap 2.32 eV, as in HSE06. The band gap in HSE06 is 1.85 eV, and without phonons nothing is absorbed between the two.", "The transition across r²SCAN+rVV10's least direct gap, at a point near k = (0.72, 0.02, −0.45), is forbidden or nearly so: its Kane energy 2|p|²/m is under 0.01 eV. The first transition at that point whose mean Kane energy is 1 eV or more lies 1.48 eV higher.", "The polarisations' onsets lie close together: their spread, from where one reaches 1 per μm to where all do, is 0.02 eV.", "Up to 9 eV, the mean ε₂, smoothed, has peaks of 5.0 at 3.0 eV, 7.7 at 3.9 eV, 5.1 at 4.8 eV and 4.0 at 7.6 eV.", "The mean index rises by 0.5320 from 656 to 486 nm, for an Abbe number of 3.2, which doesn't count, since the crystal absorbs at or near those wavelengths.", "Sunlight (AM1.5G) offers 18.2 mA/cm² above the band gap of 1.85 eV, of which a film 500 nm thick on a mirror, with no reflection at its front, absorbs 7.7 by direct transitions. With only the radiative loss of a perfect absorber with that gap, a film's efficiency would be 10.8%. With so indirect a gap a real film also absorbs with a phonon's help, as silicon does, and could be far more efficient.", "The remaining notes are on the crystal's structure and ground state.", "The crystal lies 21 meV per atom above another structure of this formula, one built by analogy with a form of PdI₂, in space group P2_1/c.", "In our tests on compounds of Rh, Ir, Pd, Pt or Au with oxygen or a halogen, so narrow a gap in r²SCAN+rVV10 was typically 45 to 65% narrower than HSE06's, which may itself be too wide."]}, "run_times": {"this_property": ["HSE06 single point with band energies (6 atoms, 96 k-points, bands at 7 k-points): 20 s on 16 vCPUs (AMD EPYC).", "r²SCAN+rVV10 single point with independent-particle optics, 2 runs (6 atoms, 216 k-points): 21 s (1 k-point for the optics, 20 empty bands) and 8.6 min (40 empty bands) on 4 vCPUs (AMD EPYC).", "Together these used 41 vCPU-minutes."]}}